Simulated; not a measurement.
{"formula": "C8H5CoKO5", "space_group": "C2/c", "property": "refractive index and optical absorption", "method": {"name": "r²SCAN+rVV10 by independent particles, moved to HSE06's gap, without excitons, local fields, phonons or spin–orbit coupling", "program": "dft", "known_error": "We have no test on magnets, and in our tests on 54 other crystals with direct gaps over 1.2 eV, it missed the refractive index measured below the gap by 3% on average."}, "notes": ["The onsets share the error of HSE06's gap. In our tests on 44 magnetic insulators of 3d metals, HSE06 missed the measured gap, mostly an edge of absorption, by 0.7 eV on average, and was usually too wide.", "Coordinates of k are in the reciprocal axes of the conventional cell.", "The remaining notes are on the crystal's structure and ground state.", "Without a U, the gap in r²SCAN+rVV10 of a compound with moments on an open d shell can be several times too narrow.", "r²SCAN+rVV10 can choose the wrong magnetic order, or give one to a crystal that really has none."], "caution": "Some of these results are doubtful; see the notes after them.", "structure": {"cell": {"a": 20.344, "b": 6.419, "c": 13.196, "beta": 95.32}, "sites": [["K", "8f", 0.0633, 0.5064, 0.387], ["Co", "4a", 0, 0, 0], ["Co", "4e", 0, 0.0763, 0.25], ["H", "8f", 0.0877, 0.015, 0.3817], ["H", "8f", 0.1813, 0.0761, 0.9124], ["H", "8f", 0.1879, 0.2911, 0.3548], ["H", "8f", 0.2034, 0.0604, 0.6795], ["H", "8f", 0.219, 0.2024, 0.0762], ["C", "8f", 0.0848, 0.2456, 0.6535], ["C", "8f", 0.0962, 0.3062, 0.1201], ["C", "8f", 0.1509, 0.3443, 0.6461], ["C", "8f", 0.1554, 0.4455, 0.1194], ["C", "8f", 0.2075, 0.2214, 0.6564], ["C", "8f", 0.2159, 0.3647, 0.0976], ["C", "8f", 0.228, 0.0105, 0.8948], ["C", "8f", 0.232, 0.1954, 0.3638], ["O", "8f", 0.0419, 0.2742, 0.579], ["O", "8f", 0.0481, 0.0947, 0.3869], ["O", "8f", 0.0634, 0.3196, 0.1969], ["O", "8f", 0.0771, 0.1363, 0.7305], ["O", "8f", 0.0843, 0.1871, 0.0448]], "relaxed_in": "r²SCAN+rVV10", "starting_structure": "a measured one from the Crystallography Open Database"}, "values": {"refractive_index_at_long_wavelengths": 1.72, "electronic_permittivity": 2.96, "refractive_index_at_589_nm": 1.76, "refractive_index_at_589_nm_by_polarisation": {"nearly perpendicular to the ab plane": 1.68, "along b": 1.76, "at 8° from a": 1.83}, "birefringence_at_long_wavelengths": 0.138, "birefringence_at_589_nm": 0.15, "abbe_number": 26, "onset_of_direct_absorption_at_1_per_μm_eV": 3.37, "onset_above_band_gap_eV": 0.03, "onset_of_direct_absorption_at_10_per_μm_eV": 4.09, "direct_absorption_at_589_nm_per_μm": 0, "efficiency_of_an_ideal_solar_cell_0.5_μm_thick_by_direct_absorption_percent": 1.5}, "ground_state": {"method": "r²SCAN+rVV10", "program": "dft", "energy_above_hull_meV_per_atom": 154, "magnetic_order": "ferrimagnetic"}, "notes_on_the_results": {"notes": ["Every transition is moved up by 1.87 eV, which makes the least direct gap 3.35 eV, as in HSE06. That is also its band gap, to within 0.02 eV.", "The transition across r²SCAN+rVV10's least direct gap, at a point near k = (1, 0.2, 0), is weak: its Kane energy 2|p|²/m is 0.02 eV, as a mean over polarisations. The first transition at that point whose mean Kane energy is 1 eV or more lies 2.78 eV higher.", "Some polarisation reaches 1 per μm at 3.35 eV, and at 3.55 eV all of them do, a spread of 0.20 eV. The first polarisation lies at 32° from c and the last at 42° from c, 74° apart. In between, the strongest absorption falls back to 1.5 per μm, at 3.54 eV.", "Up to 10 eV, the mean ε₂, smoothed by 0.1 eV, has peaks of 0.75 at 4.1 eV, 3.9 at 6.8 eV and 1.7 at 9.4 eV.", "The shift exceeds the gap that it corrects, so the strength of the absorption near the edge is uncertain. Where that absorption is strong, the index is uncertain too, even at long wavelengths. In a magnet one shift for all transitions is crude, and those within an ion's own shell, which colour many such crystals, are missing. Local fields would lower the index and the absorption most for light polarised perpendicular to its layers. In our tests on four layered semiconductors, that index less the one within the layers was 0.2 to 0.6 too high, so a large birefringence may be half the real one, and a small one many times too small or of the wrong sign.", "The remaining notes are on the crystal's structure and ground state.", "Its opposed Co moments are equal, as in an antiferromagnet, and it counts as ferrimagnetic only because no symmetry relates their sites."]}, "run_times": {"this_property": ["HSE06 single point with band energies (80 atoms, 12 k-points, bands at 4 k-points, spin-polarised): 2.6 min on 32 vCPUs (AMD EPYC).", "r²SCAN+rVV10 single point with independent-particle optics (80 atoms, 48 k-points, 407 bands, k·p interpolation between the k-points, spin-polarised): 3.8 min on 16 vCPUs (AMD EPYC).", "r²SCAN+rVV10 single point with independent-particle optics (80 atoms, 48 k-points, 1 k-point for the optics, 117 empty bands, spin-polarised): 3.3 min on 16 vCPUs (AMD EPYC).", "Together these used 3.3 vCPU-hours."]}}